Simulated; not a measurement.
{"material": "amorphous SiO₂/largely crystalline HfO₂ with an oxide layer of 50% Na and 50% Zr", "family": "dipole layers between amorphous silica and largely crystalline hafnia", "design": {"dopant": "Zr", "codopant": "Na", "share": 50}, "added_cations_1e14_per_cm2": {"Na": 3.63, "Zr": 3.63}, "method": "Learned potentials made this structure. NEP89 quenched the two films, and PET-MAD relaxed them, and then, with every mass set to 25 u, melted the middle of the stack at 5000 K, held it at 3200 K for 4.5 ps, cooled it to 1400 K in 9 ps and then to 100 K, and relaxed it. r²SCAN at 500 eV (PAW, Γ point, dipole correction) then relaxed it for up to 12 steps, towards 0.12 eV/Å. Atoms tagged 0 stayed where the potentials put them, and those tagged 2 moved as one body. The undoped stacks' and crystalline oxides' values were calculated beforehand in the DFT code, with the same PAW files. A threshold shift is the vacuum step of a blank, which is the same stack with a layer of HfO₂, less this stack's.", "check_against_measurements": "This method missed its check: for six elements, differences between mean shifts were 0.32 V off, where 0.25 was allowed and predicting no change gives 0.44. That supports a large change's direction, and not its size. The other quantities are unchecked. No measured shift was compared for Na. No measured shift was compared for Zr.", "limits": "There is no silicon channel, gate metal or fixed charge, and the layer was put at the interface by hand. The potentials have no explicit long-range electrostatics. PET-MAD's energies favour large dipoles more than r²SCAN's do, so it probably exaggerates differences between layers. The slab's free faces can set its gap. The melt's height is fixed by an assumed volume for each oxide, which the added thickness mostly repeats.", "note": "This is one small glass. Its step scatters from glass to glass by 0.6 to 1.2 V, depending on the layer, so only the mean of many is a prediction. A state's shares are as the DFT code divides it among the atoms, and another division would give other shares.", "zero_of_the_shifts": "The blank only adds HfO₂ to HfO₂, which should shift nothing, yet its vacuum step lies 0.26 ± 0.05 V from that of the stack with no layer, for an unknown cause. So the zero of these shifts is unsure by about that much, and those from the blank were mostly more negative than the measured ones.", "threshold_shift_of_all_cells_V": {"mean": -0.966, "standard_error": 0.083, "cells": 127, "mean_from_the_stack_with_no_layer": -0.701}, "r2SCAN": {"vacuum_step_hafnia_less_silica_eV": -1.268, "slab_gap_eV": 3.759, "highest_filled_state_shares": {"O": 0.95, "Si": 0.01, "Hf": 0.01, "Na": 0.0, "Zr": 0.02}, "lowest_empty_state_shares": {"O": 0.41, "Si": 0.0, "Hf": 0.59, "Na": 0.0, "Zr": 0.0}, "threshold_shift_V": -0.572, "largest_force_left_eV_per_angstrom": 0.128, "dopants": {"Na": {"effective_coordination_number": 4.42, "oxygen_bond_angstrom": 2.354, "share_of_its_oxygens_on_Si": 0.37, "share_of_its_oxygens_on_Hf": 0.58}, "Zr": {"effective_coordination_number": 5.46, "oxygen_bond_angstrom": 2.097, "share_of_its_oxygens_on_Si": 0.61, "share_of_its_oxygens_on_Hf": 0.28}}, "Si_O_Si_bridges": 42, "oxygens_on_one_Si": 12, "O_O_bonds": 0}, "structure_from_the_learned_potentials": {"cell_angstrom": [10.5, 10.5, 29.0], "elements": "O Si O Si O O Si Si O Si O Si O O O O Si O O O O Si Si O O O Si O O O O O Si O O O O Si O O O O Si O O Si Si Si O O O Si O O Si O O O O O O Si Si O O O O O Si Si Si Si O Hf O O Hf O O O Hf Hf O O O Hf O Hf O Hf O O Hf O O O O Hf O O O O O Hf Hf O O Hf Hf O O Hf Hf O Hf O O Hf O O O O O O O O Hf O Hf O Hf O O O O O O Hf O O O Hf Hf Hf Na O O O O Na Zr Zr O Na O O Zr O O Zr Na O", "tags": "001110000111110001010111100110010101011101101011111100110110000000000011112222222112121111212222121111112121222222222121111222211122121211112111111111111111111111", "positions_angstrom": [[10.264, 2.8, 5.538], [2.263, 7.018, 7.082], [2.637, 4.372, 12.566], [6.744, 10.178, 12.661], [3.197, 6.524, 11.122], [3.798, 2.827, 8.327], [10.419, 5.594, 7.578], [8.931, 3.667, 6.046], [3.517, 6.931, 6.079], [2.969, 5.969, 12.622], [3.924, 0.72, 9.908], [3.538, 2.279, 9.815], [8.783, 4.604, 11.18], [4.316, 8.682, 10.049], [2.628, 7.058, 8.663], [5.298, 7.05, 7.903], [6.586, 6.3, 8.495], [8.37, 10.026, 12.631], [7.691, 7.498, 8.56], [8.772, 7.067, 10.842], [1.378, 5.684, 6.899], [1.268, 1.841, 11.482], [1.109, 7.881, 14.011], [9.085, 2.392, 9.997], [0.66, 0.389, 11.13], [4.754, 1.205, 6.386], [3.985, 2.627, 6.723], [6.137, 10.372, 11.1], [6.402, 8.613, 13.058], [5.816, 10.239, 8.356], [1.142, 0.468, 6.168], [1.588, 6.48, 13.308], [9.658, 3.0, 8.608], [4.662, 3.05, 13.683], [2.437, 2.69, 6.174], [6.63, 4.93, 14.838], [10.167, 6.987, 8.354], [7.736, 5.812, 11.161], [4.308, 3.022, 11.038], [10.498, 4.932, 15.972], [7.506, 3.908, 5.26], [1.677, 8.544, 10.624], [5.11, 10.103, 9.89], [3.308, 9.922, 7.478], [0.032, 2.728, 12.11], [5.055, 7.336, 6.316], [0.631, 9.649, 10.087], [9.088, 7.696, 9.352], [6.6, 5.689, 10.002], [4.954, 8.128, 15.409], [9.604, 9.133, 9.848], [3.591, 3.057, 12.522], [1.452, 8.335, 6.574], [1.031, 9.946, 8.574], [2.99, 7.738, 10.095], [2.448, 1.841, 12.618], [5.306, 8.948, 6.092], [1.952, 2.471, 10.162], [4.284, 6.201, 13.472], [5.923, 6.235, 5.45], [10.247, 4.506, 8.76], [1.723, 9.815, 7.153], [6.281, 4.722, 6.021], [6.855, 5.044, 7.511], [4.933, 3.802, 6.093], [8.547, 2.899, 7.429], [9.44, 5.187, 6.356], [0.447, 2.175, 8.023], [0.943, 2.064, 6.453], [4.836, 10.209, 7.05], [3.586, 8.947, 15.228], [9.021, 3.049, 11.504], [2.405, 5.154, 17.854], [0.697, 9.1, 17.276], [0.551, 6.298, 23.676], [0.546, 8.74, 23.738], [9.3, 2.352, 23.315], [2.296, 6.348, 21.718], [4.046, 6.297, 23.675], [2.298, 1.1, 21.734], [2.297, 7.594, 23.307], [3.887, 3.698, 18.283], [7.226, 2.527, 16.024], [9.297, 9.072, 21.925], [7.815, 7.739, 15.107], [5.8, 2.352, 23.315], [3.943, 10.232, 20.104], [5.824, 0.827, 19.596], [0.547, 7.783, 15.585], [2.318, 6.339, 19.503], [5.794, 6.352, 21.717], [1.333, 2.766, 16.013], [0.55, 4.935, 22.2], [2.298, 3.818, 21.918], [7.548, 8.74, 23.74], [0.548, 3.497, 23.734], [7.305, 7.41, 19.27], [9.297, 7.596, 23.308], [7.602, 10.388, 20.102], [5.518, 10.097, 18.021], [9.776, 7.584, 17.808], [4.022, 2.399, 16.851], [7.216, 2.107, 18.968], [9.04, 6.368, 19.346], [4.048, 10.187, 22.216], [0.554, 0.407, 20.108], [9.3, 6.348, 21.721], [0.657, 3.87, 17.454], [7.549, 10.188, 22.218], [5.799, 3.823, 21.921], [7.549, 1.055, 23.693], [2.298, 2.35, 23.316], [0.548, 10.187, 22.216], [9.302, 3.818, 21.916], [7.551, 4.934, 22.197], [0.551, 1.053, 23.692], [4.046, 8.738, 23.736], [9.222, 1.024, 19.387], [4.049, 1.052, 23.691], [9.605, 10.276, 17.964], [3.969, 5.058, 20.087], [9.555, 2.808, 18.251], [8.567, 5.335, 17.644], [5.799, 9.076, 21.928], [7.551, 3.497, 23.73], [5.798, 1.104, 21.734], [5.797, 7.594, 23.307], [2.564, 8.63, 14.026], [5.891, 6.065, 19.599], [4.307, 2.236, 19.629], [4.048, 4.934, 22.199], [2.297, 9.073, 21.925], [7.615, 4.986, 20.09], [9.299, 1.099, 21.735], [9.572, 6.369, 13.898], [7.546, 6.3, 23.671], [2.369, 0.181, 17.98], [2.389, 1.219, 19.715], [0.462, 5.515, 19.829], [5.77, 4.59, 18.111], [4.047, 3.495, 23.732], [7.566, 3.564, 17.659], [2.479, 1.18, 16.174], [3.805, 9.053, 18.355], [7.67, 9.013, 17.802], [1.92, 2.883, 18.835], [7.166, 6.271, 12.561], [3.822, 0.051, 15.202], [7.977, 2.721, 12.659], [5.853, 0.557, 15.92], [6.606, 2.984, 14.148], [5.986, 6.786, 14.272], [0.905, 10.465, 15.813], [0.535, 4.481, 13.84], [4.345, 7.312, 19.05], [1.838, 8.196, 18.935], [8.574, 7.975, 13.108], [6.33, 0.846, 13.694], [0.024, 8.72, 13.186], [9.355, 6.528, 15.881], [10.125, 0.368, 13.82], [2.824, 8.59, 16.644]]}, "structure_after_r2SCAN": {"cell_angstrom": [10.5, 10.5, 29.0], "elements": "O Si O Si O O Si Si O Si O Si O O O O Si O O O O Si Si O O O Si O O O O O Si O O O O Si O O O O Si O O Si Si Si O O O Si O O Si O O O O O O Si Si O O O O O Si Si Si Si O Hf O O Hf O O O Hf Hf O O O Hf O Hf O Hf O O Hf O O O O Hf O O O O O Hf Hf O O Hf Hf O O Hf Hf O Hf O O Hf O O O O O O O O Hf O Hf O Hf O O O O O O Hf O O O Hf Hf Hf Na O O O O Na Zr Zr O Na O O Zr O O Zr Na O", "tags": "001110000111110001010111100110010101011101101011111100110110000000000011112222222112121111212222121111112121222222222121111222211122121211112111111111111111111111", "positions_angstrom": [[10.264, 2.8, 5.538], [2.263, 7.018, 7.082], [2.677, 4.229, 12.423], [6.652, 10.097, 12.622], [3.227, 6.48, 11.111], [3.798, 2.827, 8.327], [10.419, 5.594, 7.578], [8.931, 3.667, 6.046], [3.517, 6.931, 6.079], [2.908, 5.834, 12.555], [3.882, 0.647, 9.862], [3.561, 2.219, 9.788], [8.648, 4.479, 11.166], [4.346, 8.625, 10.034], [2.628, 7.058, 8.663], [5.298, 7.05, 7.903], [6.586, 6.3, 8.495], [8.268, 9.915, 12.608], [7.691, 7.498, 8.56], [8.719, 6.958, 10.82], [1.378, 5.684, 6.899], [1.323, 1.789, 11.469], [0.904, 7.558, 13.85], [9.111, 2.336, 9.982], [0.677, 0.348, 11.137], [4.754, 1.205, 6.386], [3.985, 2.627, 6.723], [6.109, 10.348, 11.067], [6.255, 8.541, 13.002], [5.816, 10.239, 8.356], [1.142, 0.468, 6.168], [1.421, 6.184, 13.116], [9.658, 3.0, 8.608], [4.751, 3.086, 13.625], [2.437, 2.69, 6.174], [6.93, 4.937, 14.882], [10.167, 6.987, 8.354], [7.66, 5.718, 11.13], [4.404, 2.896, 11.001], [10.449, 4.674, 15.776], [7.506, 3.908, 5.26], [1.713, 8.523, 10.624], [5.093, 10.062, 9.862], [3.308, 9.922, 7.478], [0.092, 2.706, 12.052], [5.055, 7.336, 6.316], [0.65, 9.606, 10.09], [9.084, 7.655, 9.369], [6.541, 5.64, 9.964], [4.805, 8.005, 15.308], [9.623, 9.067, 9.898], [3.672, 2.959, 12.468], [1.452, 8.335, 6.574], [1.031, 9.946, 8.574], [3.011, 7.703, 10.097], [2.526, 1.745, 12.589], [5.306, 8.948, 6.092], [1.987, 2.428, 10.15], [4.165, 6.034, 13.513], [5.923, 6.235, 5.45], [10.247, 4.506, 8.76], [1.723, 9.815, 7.153], [6.281, 4.722, 6.021], [6.855, 5.044, 7.511], [4.933, 3.802, 6.093], [8.547, 2.899, 7.429], [9.44, 5.187, 6.356], [0.447, 2.175, 8.023], [0.943, 2.064, 6.453], [4.836, 10.209, 7.05], [3.335, 8.656, 15.077], [9.051, 2.962, 11.5], [2.042, 4.624, 17.686], [0.341, 8.547, 17.043], [0.183, 5.712, 23.454], [0.177, 8.154, 23.516], [8.932, 1.766, 23.093], [1.928, 5.761, 21.495], [3.678, 5.711, 23.452], [1.929, 0.514, 21.511], [1.928, 7.007, 23.084], [3.524, 3.19, 18.051], [6.986, 2.29, 15.988], [8.929, 8.486, 21.702], [7.737, 7.623, 14.981], [5.431, 1.766, 23.093], [3.568, 9.673, 19.9], [5.458, 0.237, 19.396], [0.252, 7.351, 15.357], [1.977, 5.805, 19.301], [5.426, 5.765, 21.494], [0.715, 2.27, 15.804], [0.182, 4.348, 21.977], [1.929, 3.232, 21.696], [7.18, 8.154, 23.517], [0.18, 2.91, 23.512], [6.96, 6.805, 18.918], [8.929, 7.01, 23.086], [7.217, 9.767, 19.899], [5.132, 9.597, 17.786], [9.422, 7.012, 17.566], [3.631, 2.052, 16.514], [6.852, 1.506, 18.826], [8.753, 5.857, 19.107], [3.679, 9.6, 21.993], [0.198, -0.196, 19.896], [8.932, 5.762, 21.498], [0.194, 3.456, 17.292], [7.181, 9.602, 21.996], [5.431, 3.236, 21.698], [7.181, 0.468, 23.47], [1.93, 1.763, 23.094], [0.179, 9.6, 21.994], [8.933, 3.232, 21.694], [7.183, 4.348, 21.975], [0.183, 0.466, 23.47], [3.678, 8.152, 23.514], [8.855, 0.399, 19.18], [3.681, 0.466, 23.469], [9.235, 9.7, 17.728], [3.61, 4.498, 19.881], [9.215, 2.204, 18.203], [8.61, 4.615, 17.509], [5.431, 8.49, 21.706], [7.183, 2.911, 23.508], [5.43, 0.518, 21.511], [5.429, 7.008, 23.084], [2.385, 8.274, 13.842], [5.522, 5.547, 19.377], [3.931, 1.664, 19.337], [3.679, 4.348, 21.977], [1.928, 8.486, 21.702], [7.273, 4.4, 19.81], [8.93, 0.512, 21.512], [9.35, 6.086, 13.627], [7.178, 5.713, 23.448], [2.022, -0.374, 17.802], [2.014, 0.682, 19.493], [0.127, 4.938, 19.641], [5.417, 4.103, 17.912], [3.679, 2.909, 23.51], [7.283, 3.102, 17.758], [2.002, 0.806, 16.104], [3.454, 8.523, 18.141], [7.283, 8.456, 17.328], [1.552, 2.268, 18.441], [6.974, 6.192, 12.468], [3.404, -0.234, 15.085], [8.099, 2.546, 12.71], [5.384, 0.454, 15.77], [6.657, 2.851, 14.126], [5.892, 6.71, 14.2], [0.582, 9.977, 15.641], [0.649, 4.149, 13.792], [3.977, 6.778, 18.872], [1.48, 7.635, 18.685], [8.454, 7.864, 13.029], [6.228, 0.786, 13.634], [-0.102, 8.48, 13.002], [8.973, 5.939, 15.555], [10.033, 0.176, 13.729], [2.55, 8.097, 16.408]]}, "run_times": ["melt and quench of 2 cells with the learned potential PET-MAD, 64 runs (162 atoms): 2,088 to 6,656 s each on 4 vCPUs (AMD EPYC, Intel Xeon).", "r²SCAN relaxation, 127 runs (162 atoms): 109 to 982 s each on 16 vCPUs (AMD EPYC, Intel Xeon).", "HSE06 single point, 4 runs (162 atoms): 477 to 1,001 s each on 16 vCPUs (AMD EPYC, Intel Xeon)."]}